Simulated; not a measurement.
{"formula": "CuIn3P2Te2", "space_group": "P-4m2", "property": "point defect", "of": {"defect": "Te vacancy"}, "method": {"name": "DD-RSH-CAM supercell at one k-point, with the atoms held where r²SCAN+rVV10 left them after a search in PBEsol, and corrected for its size", "program": "VASP 6.6.1, with our DFT code for the band gap and the permittivities, and pydefect 0.10.1 for the correction", "known_error": "Seven anion vacancies' levels were 0.2 eV from measured ones on average."}, "notes": ["Those differ slightly, which adds to the error of any difference between the runs, and can by itself fail a check.", "The remaining notes are on the crystal's structure and ground state.", "The ground state's two gaps alone don't show whether spin–orbit coupling has inverted the bands.", "r²SCAN+rVV10 puts Cu's and Ag's filled d levels too high, so such a compound's gap is typically 0.6 to 1.1 eV too narrow, and can close.", "With spin–orbit coupling a gap in r²SCAN+rVV10 is usually too narrow, unless the bands are inverted, so it needn't be nearer the real one than the gap without."], "caution": "Some of these results are doubtful; see the notes after them.", "structure": {"cell": {"a": 4.262, "c": 12.137}, "sites": [["Cu", "1a", 0, 0, 0], ["In", "1d", 0, 0, 0.5], ["In", "2f", 0.5, 0.5, 0.2639], ["P", "2g", 0, 0.5, 0.3817], ["Te", "2g", 0, 0.5, 0.8845]], "relaxed_in": "r²SCAN+rVV10", "starting_structure": "a calculated one, made by putting other elements into a structure from the Materials Project or the Crystallography Open Database and relaxing it with the learned potential PET-OMat"}, "values": {"host_band_gap_eV": 0.97, "stable_charges": [0], "transition_levels": []}, "ground_state": {"method": "r²SCAN+rVV10", "program": "our DFT code", "energy_above_hull_meV_per_atom": 12, "magnetic_order": "none"}, "notes_on_the_results": {"notes": ["Charges from +2 to −2 were calculated, in a supercell of 48 atoms whose images lie 9.5 Å apart. There, at one mean-value k-point, away from Γ, VASP relaxed 14 defect structures with PBEsol, and then, with r²SCAN+rVV10, the best at each charge that the defect held. A relaxation stops, often at its first step in the second functional, once it is predicted to gain under 4 meV more in the first or 8 meV in the second, and that gain is counted. One that runs out of steps may have up to 50 meV left. The size correction (after Kumagai and Oba) uses a static permittivity of 12.0 to 12.2 by axis, from our DFT code's perturbation theory with r²SCAN. That functional gives this crystal a direct gap of only 0.32 eV, so the permittivity is a rough one, from a coarse k-mesh that avoids the points of high symmetry.", "VASP then ran DD-RSH-CAM on two of the defect's structures and on the perfect cell, with the atoms held. Those are the states that were stable in r²SCAN or might become so, and the hybrid hasn't tested any other charge. The valence-band top is the perfect cell's highest level, moved by r²SCAN's step from its k-point to the true top, and the gap of 1.0 eV is DD-RSH-CAM's by our DFT code. These values leave out spin–orbit coupling, which narrows the ground state's gap by 0.12 eV. DD-RSH-CAM's share of exact exchange falls from 100% at short range to 9% at long range, which is the inverse of the crystal's electronic permittivity, and is half way between at 0.4 Å. In our tests DD-RSH-CAM gives Cu₂O its measured gap, but makes those of CuCl, CuBr and CuI 0.5 to 0.8 eV too wide.", "The defect is neutral at every Fermi level, with no level found in the gap. No positive state was found to be stable in the gap. No negative state was found to be stable in the gap.", "Counting from the valence-band top, the study from r²SCAN+rVV10's energies, in HSE06's gap of 0.8 eV, has no level in the gap.", "At a charge of 0, its 2 nearest Cu (at first 2.55 Å away) move about 0.6 Å outwards, and its 2 nearest In (at first 2.79 Å away) move about 0.5 Å inwards."]}, "run_times": {"this_property": ["Our DFT code, r²SCAN DFPT permittivity and Born charges with their ground state (8 atoms, 243 k-points, 1,944-point k-mesh for the density and further k-points of its own for the field's response): 49 s on 16 vCPUs (AMD EPYC).", "Our DFT code, RPA@r²SCAN dielectric matrix at one q-point with its ground state (8 atoms, 4 k-points, 920 empty bands, 150 eV screening cutoff): 20 s on 16 vCPUs (AMD EPYC).", "Our DFT code, DD-RSH-CAM single point, 2 runs (8 atoms, 147 k-points): 2.1 min each on 16 vCPUs (AMD EPYC).", "Our DFT code, DD-RSH-CAM's screened stand-in single point with band energies (8 atoms, 147 k-points, bands at 3 k-points): 3.3 min on 16 vCPUs (AMD EPYC).", "Our DFT code, r²SCAN single point, 2 runs (8 atoms): 10 s (50 k-points) and 14 s (243 k-points) on 4 vCPUs (AMD EPYC).", "Our DFT code, r²SCAN single point with band energies, 4 runs (8 atoms): from 10 s (147 k-points, bands at 4 k-points) to 25 s (100 k-points, bands at 78 k-points) on 4 vCPUs (AMD EPYC), summing to 58 s.", "Our DFT code, HSE06 single point with band energies (8 atoms, 147 k-points, bands at 3 k-points): 2.2 min on 16 vCPUs (AMD EPYC).", "Our DFT code, HSE06 single point (8 atoms, 147 k-points): 69 s on 16 vCPUs (AMD EPYC).", "Our DFT code, r²SCAN DFPT permittivity and Born charges with their ground state (8 atoms, 36 k-points): 4.1 min on 4 vCPUs (AMD EPYC).", "Our DFT code, r²SCAN DFPT Γ-point phonons with their ground state (8 atoms, 36 k-points): 12 min on 4 vCPUs (AMD EPYC).", "pydefect, finite-size charge corrections, 14 runs: 2 to 3 s each on 4 vCPUs, summing to 29 s.", "Its runs, timed or not, include those on the perfect crystal, and the semilocal search for the defect's structures."]}}